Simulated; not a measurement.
{"property": "hyperfine couplings of a paramagnetic defect, as ESR and ENDOR would see them", "host": "θ-Al₂O₃", "formula": "Al2O3", "defect": "Hf on a site of Al next to Hf on a site of Al", "symbol": "Hf_Al–Hf_Al", "charge": 1, "spin_S": "1/2", "lies_on": "site 2 of Al's 2 kinds (6 O at a mean 1.93 Å in the crystal) and site 2 of Al's 2 kinds (6 O at a mean 1.93 Å in the crystal)", "method": "Every coupling is calculated by DFT, and not measured, in the plane-wave PAW program VASP 6.6.1 (a patched build), with the tensors as in Szász, Hornos, Marsman and Gali (Phys. Rev. B 88, 075202). Each is under its method's name: the screened hybrid HSE06; DD-PBE0, an unscreened hybrid with a share of 1/ε∞ = 0.332 of exact exchange (with ε∞ from r²SCAN in our DFT code); the meta-GGA r²SCAN; or the GGA PBEsol. With less exact exchange a trapped carrier tends to spread further. The cell has 190 sites, on r²SCAN's lattice from our DFT code, with the Γ point alone, a cutoff of 400 eV and the PAW files Al_GW, Hf_sv and O. The starting structure and the spin came from an earlier search over sites, shapes and spins, in r²SCAN and HSE06 in our DFT code. HSE06 relaxed it at that spin, aiming at forces under 0.05 eV/Å. Each method was then made self-consistent at that one structure and spin, from HSE06's orbitals. The contact term includes VASP's perturbative term for the core's polarisation at O, which VASP finds with a GGA's potential in every method. It leaves out the frozen core's polarisation at Al and Hf. No quadrupole coupling is given for Hf, as the field gradient there depends too much on the PAW file or on spin–orbit coupling. The calculation is scalar-relativistic, with no spin–orbit coupling, and so has no g shift and no orbital term. It has no vibrations either. Nuclear spins, moments and abundances are from EasySpin's table, after Stone (IAEA INDC(NDS)-0658 and 0650).", "lab_check": "Couplings of a host's own d metal, or of a guest like it, with spin in its d shell are hardly checked, and may be as poor as those of other transition metals. For transition-metal guests' own nuclei, the method missed its check against 28 measured couplings: HSE06's median error in a coupling's size was 39%, with 8 within 30%. DD-PBE0's was 39%, r²SCAN's 51% and PBEsol's 48%. Even the 16 d³ and d⁵ ions of V to Fe, which have little orbital moment, were all too small in size in HSE06, by 30 to 57%. The 5 d⁷ and d⁸ ions of Co, Ni and Cu, whose orbital term is left out, were all too large, by 15 to 216%. For nuclei other than transition-metal guests' own, the method passed its check against 73 measured couplings of 45 centres: HSE06's median error in a coupling's size was 7%, with 65 within 30%. DD-PBE0's was 7%, r²SCAN's 10% and PBEsol's 19%. HSE06's median error in 16 measured quadrupole couplings' sizes was 8%, and 58 of 71 centres had the point group of their source's model. Signs weren't checked, and many of the measured values were read from abstracts or from others' tables. Another 8 measured centres have no finished calculation.", "known_error": "In tests in HSE06 on a few centres, the largest coupling of the atom with the most spin changed by up to 7% in a cell twice as large (5 centres, in SiC, AlN, Si₃N₄ and HfO₂), by up to 3% with a higher cutoff and finer grids (9 centres), and by under 1% when relaxed further (10). In the first two of those tests, weaker couplings changed by up to 11% and 6%. All of those were at the Γ point. For five more centres in smaller cells of InGaZnO₄, In₂O₃ and ZnO, three of them at a mean-value point, the higher cutoff and finer grids changed none by over 4%. In narrower gaps the spin reaches further, and the errors are larger: for Se⁺ in Si, in PBEsol, 512 sites on a mesh changed the nearest Si's coupling by about 20%, and a weaker one by over a factor of two. Each PAW file was tested on a few small radicals or free ions, against all-electron X2C in PySCF in the same functional, with the coupling's operator by our own code. Each isotope below has VASP's error in a for the worst test with s-like spin, and for the worst with pure p or d spin, whose a comes from polarisation alone, where there was such a test. Those errors are percentages of the all-electron HSE06 value, and a positive one lies on the side away from zero. With p or d spin, much of r²SCAN's and PBEsol's difference from HSE06 in a is this error in the core's treatment, so b and the atoms' spins compare the functionals more fairly. The field gradients weren't tested in that way. Quadrupole couplings of B, Zn, Ga, Ge and In may be somewhat off. Searching 61 defects again, with three times the random moves, found a lower state at 7 of their 183 stable charges (4%).", "definitions": "Couplings are for H = S·A·I, with the state's whole spin S, and include the sign of the isotope's magnetic moment. The isotropic part a is the contact term. The axial part b is half of the dipolar principal value of largest size, so an axial tensor has a + 2b along its axis and a − b across it. At g = 2, 28.0 MHz splits a line by 1 mT. Vzz is the electric field gradient's principal value of largest size, and η is |Vxx − Vyy|/|Vzz|. In the methods other than HSE06, b and Vzz are from the principal values whose axes lie nearest to HSE06's. An atom's spin is the net spin, in electrons, of all the space that is nearer to it than to any other atom, so a vacancy's is shared among its neighbours. The parts by angular momentum are those within its PAW sphere, which misses much of a diffuse orbital and can take in some of a neighbour's. Places are in Å from the defect's middle. They and the axes are in the Cartesian frame of the primitive cell below. A small v is a vacancy.", "notes": ["Spin lies in the d shell of Hf. Except in high-spin d⁵ and octahedral d³, the missing orbital term can change its couplings by up to a factor of three, or even their sign.", "The quadrupole coupling of Al may be somewhat too small, through its PAW file."], "structure_in_HSE06": {"in_words": "One Hf lies on a 6-fold site of Al, with 6 O at 2.02 to 2.15 Å. One Hf lies on a 6-fold site of Al, with 6 O at 2.02 to 2.16 Å. Those two atoms are 2.88 Å apart.", "atoms_as_element_x_y_z_spin": ["Hf 0.00 1.44 0.00 0.34", "Hf 0.00 -1.44 0.00 0.34", "O 1.99 -1.45 0.38 0.02", "O 1.99 1.45 0.37 0.02", "O -0.40 3.06 1.18 0.02", "O -0.40 -3.06 1.18 0.02", "O -0.61 0.00 1.36 0.08", "O -2.00 -1.46 -0.70 0.00", "O -2.01 1.45 -0.70 0.00", "O 0.07 -3.02 -1.45 0.02", "O 0.07 3.02 -1.45 0.02", "O 0.03 0.00 -1.60 0.07"]}, "spin_on_all_atoms_by_element": {"HSE06": {"Al": 0.03, "Hf": 0.69, "O": 0.28}, "DD-PBE0": {"Al": 0.02, "Hf": 0.69, "O": 0.28}, "r²SCAN": {"Al": 0.03, "Hf": 0.69, "O": 0.29}, "PBEsol": {"Al": 0.03, "Hf": 0.67, "O": 0.3}}, "isotopes": {"¹⁷⁷Hf": {"I": "7/2", "γ/2π_MHz/T": 1.728, "Q_barn": 3.37, "natural_abundance_percent": 18.6, "tests_on_radicals": {"with pure d spin": "none", "with s-like spin": {"all_electron_a_in_HSE06_MHz": 511, "VASP's_error_percent": {"HSE06": 10, "r²SCAN": 10, "PBEsol": 12}}, "VASP's_error_in_b_in_HSE06_percent": -7}}, "²⁷Al": {"I": "5/2", "γ/2π_MHz/T": 11.103, "Q_barn": 0.1466, "natural_abundance_percent": 100.0, "tests_on_radicals": {"with s-like spin": {"all_electron_a_in_HSE06_MHz": 640, "VASP's_error_percent": {"HSE06": -1, "r²SCAN": -5, "PBEsol": 0}}, "with pure p spin": {"all_electron_a_in_HSE06_MHz": -118, "VASP's_error_percent": {"HSE06": 4, "r²SCAN": 11, "PBEsol": -4}}, "VASP's_error_in_b_in_HSE06_percent": 0}}, "¹⁷O": {"I": "5/2", "γ/2π_MHz/T": -5.774, "Q_barn": -0.0256, "natural_abundance_percent": 0.038, "tests_on_radicals": {"with s-like spin": {"all_electron_a_in_HSE06_MHz": -275, "VASP's_error_percent": {"HSE06": 3, "r²SCAN": 15, "PBEsol": 6}}, "with pure p spin": {"all_electron_a_in_HSE06_MHz": -58.8, "VASP's_error_percent": {"HSE06": 5, "r²SCAN": 69, "PBEsol": 19}}, "VASP's_error_in_b_in_HSE06_percent": 2}}}, "about_the_shells": "No symmetry was imposed on the runs. The approximate point group has those of the crystal's operations that keep the nearby atoms within 0.07 Å (0.2 Å in a flexible network, if its bonds match), and the main spins and their couplings within 15%, in HSE06 or on a mesh if one was run. Spins and tensors are averaged over it, since the supercell and its k-point often have less symmetry than the defect. Where they split like nuclei by more than that, the group found is too low. A shell is the nuclei of one element that lie about as far from the defect's middle and whose principal values match within about 5% of the largest, by symmetry or by chance. Its values are their mean, and its place, neighbours and axis are those of one of them. Only the defect's own atoms, those with the most spin and the most strongly coupled are given, and none that lies nearly as close to the defect's image in the next cell. The values are for one frozen structure, whose spin can be gathered on fewer atoms than ESR finds. A real centre that hops or tunnels between like distortions shows their average, and one on another of the host's sites may differ.", "approximate_point_group": "Cs", "shells": [{"nucleus": "¹⁷⁷Hf", "count": 2, "role": "the defect's own and the one with the most spin in HSE06", "place_Å": "0.00 1.44 0.00", "neighbours": "6 O at 2.02 to 2.15 Å", "spin_on_each_atom": {"HSE06": 0.344, "DD-PBE0": 0.345, "r²SCAN": 0.343, "PBEsol": 0.333}, "spin_in_its_sphere_in_HSE06": {"s": 0.002, "p": 0.005, "d": 0.315}, "isotropic_a_MHz": {"HSE06": -40.9, "DD-PBE0": -44.4, "r²SCAN": -45.5}, "axial_b_MHz": {"HSE06": -10.8, "DD-PBE0": -10.7, "r²SCAN": -9.38, "PBEsol": -11.3}, "principal_values_in_HSE06_MHz": [-62.4, -39.5, -20.8]}, {"nucleus": "²⁷Al", "count": 2, "place_Å": "-0.08 4.45 -0.05", "from_the_nearest_atom_with_the_most_spin_Å": 3.01, "neighbours": "6 O at 1.84 to 2.01 Å", "spin_on_each_atom": {"HSE06": 0.002, "DD-PBE0": 0.002, "r²SCAN": 0.002, "PBEsol": 0.003}, "spin_in_its_sphere_in_HSE06": {"s": 0.001}, "isotropic_a_MHz": {"HSE06": 12.7, "DD-PBE0": 12.0, "r²SCAN": 12.1, "PBEsol": 15.6}, "axial_b_MHz": {"HSE06": 0.53, "DD-PBE0": 0.52, "r²SCAN": 0.51, "PBEsol": 0.58}, "principal_values_in_HSE06_MHz": [13.8, 12.2, 12.1], "axis_of_b_in_HSE06": "0.07 1.00 -0.06", "quadrupole_coupling_eQVzz/h_MHz": {"HSE06": -1.82, "DD-PBE0": -1.85, "r²SCAN": -1.68, "PBEsol": -1.7}, "η_in_HSE06": 0.62}, {"nucleus": "¹⁷O", "count": 1, "place_Å": "-0.61 0.00 1.36", "from_the_nearest_atom_with_the_most_spin_Å": 2.07, "neighbours": "1 Al at 1.74 Å and 2 Hf at 2.07 Å", "spin_on_each_atom": {"HSE06": 0.084, "DD-PBE0": 0.084, "r²SCAN": 0.086, "PBEsol": 0.087}, "spin_in_its_sphere_in_HSE06": {"p": 0.014}, "isotropic_a_MHz": {"HSE06": 2.79, "DD-PBE0": 2.56, "r²SCAN": -4.28, "PBEsol": 3.92}, "core's_part_of_a_in_HSE06_MHz": 3.0, "axial_b_MHz": {"HSE06": -8.08, "DD-PBE0": -8.21, "r²SCAN": -8.28, "PBEsol": -7.71}, "principal_values_in_HSE06_MHz": [-13.4, 12.3, 9.49], "axis_of_b_in_HSE06": "-0.62 0.00 0.78", "quadrupole_coupling_eQVzz/h_MHz": {"HSE06": -1.49, "DD-PBE0": -1.49, "r²SCAN": -1.45, "PBEsol": -1.43}, "η_in_HSE06": 0.86}, {"nucleus": "²⁷Al", "count": 1, "place_Å": "0.02 0.00 2.98", "from_the_nearest_atom_with_the_most_spin_Å": 3.31, "neighbours": "4 O at 1.74 to 1.75 Å", "spin_on_each_atom": {"HSE06": 0.003, "DD-PBE0": 0.003, "r²SCAN": 0.004, "PBEsol": 0.004}, "spin_in_its_sphere_in_HSE06": {"s": 0.001, "p": 0.001, "d": 0.001}, "isotropic_a_MHz": {"HSE06": 10.8, "DD-PBE0": 10.5, "r²SCAN": 10.8, "PBEsol": 13.1}, "axial_b_MHz": {"HSE06": 0.87, "DD-PBE0": 0.86, "r²SCAN": 0.87, "PBEsol": 0.95}, "principal_values_in_HSE06_MHz": [12.5, 10.1, 9.78], "axis_of_b_in_HSE06": "0.52 0.00 0.85", "quadrupole_coupling_eQVzz/h_MHz": {"HSE06": 3.49, "DD-PBE0": 3.49, "r²SCAN": 3.36, "PBEsol": 3.46}, "η_in_HSE06": 0.06}, {"nucleus": "²⁷Al", "count": 2, "place_Å": "0.02 2.95 2.88", "from_the_nearest_atom_with_the_most_spin_Å": 3.25, "neighbours": "4 O at 1.74 to 1.78 Å", "spin_on_each_atom": {"HSE06": 0.003, "DD-PBE0": 0.002, "r²SCAN": 0.003, "PBEsol": 0.003}, "spin_in_its_sphere_in_HSE06": {"s": 0.001, "p": 0.001, "d": 0.001}, "isotropic_a_MHz": {"HSE06": 9.29, "DD-PBE0": 8.77, "r²SCAN": 10.0, "PBEsol": 11.7}, "axial_b_MHz": {"HSE06": 0.5, "DD-PBE0": 0.49, "r²SCAN": 0.53, "PBEsol": 0.55}, "principal_values_in_HSE06_MHz": [10.3, 9.09, 8.48], "axis_of_b_in_HSE06": "0.34 -0.06 0.94", "quadrupole_coupling_eQVzz/h_MHz": {"HSE06": 4.92, "DD-PBE0": 4.94, "r²SCAN": 4.71, "PBEsol": 4.86}, "η_in_HSE06": 0.6}, {"nucleus": "²⁷Al", "count": 1, "place_Å": "-1.83 0.00 -2.13", "from_the_nearest_atom_with_the_most_spin_Å": 3.15, "neighbours": "6 O at 1.83 to 2.05 Å", "spin_on_each_atom": {"HSE06": 0.002, "DD-PBE0": 0.002, "r²SCAN": 0.002, "PBEsol": 0.002}, "spin_in_its_sphere_in_HSE06": {"s": 0.001}, "isotropic_a_MHz": {"HSE06": 8.15, "DD-PBE0": 7.75, "r²SCAN": 8.79, "PBEsol": 9.73}, "axial_b_MHz": {"HSE06": 0.49, "DD-PBE0": 0.5, "r²SCAN": 0.5, "PBEsol": 0.47}, "principal_values_in_HSE06_MHz": [9.13, 7.68, 7.64], "axis_of_b_in_HSE06": "0.78 0.00 0.63", "quadrupole_coupling_eQVzz/h_MHz": {"HSE06": 5.25, "DD-PBE0": 5.29, "r²SCAN": 5.01, "PBEsol": 5.13}, "η_in_HSE06": 0.15}, {"nucleus": "²⁷Al", "count": 2, "place_Å": "2.83 -2.98 0.62", "from_the_nearest_atom_with_the_most_spin_Å": 3.28, "neighbours": "4 O at 1.74 to 1.78 Å", "spin_on_each_atom": {"HSE06": 0.002, "DD-PBE0": 0.002, "r²SCAN": 0.002, "PBEsol": 0.002}, "spin_in_its_sphere_in_HSE06": {"s": 0.001, "p": 0.001}, "isotropic_a_MHz": {"HSE06": 7.06, "DD-PBE0": 6.91, "r²SCAN": 7.71, "PBEsol": 7.85}, "axial_b_MHz": {"HSE06": 0.68, "DD-PBE0": 0.69, "r²SCAN": 0.71, "PBEsol": 0.68}, "principal_values_in_HSE06_MHz": [8.43, 6.43, 6.33], "axis_of_b_in_HSE06": "-0.64 0.75 -0.18", "quadrupole_coupling_eQVzz/h_MHz": {"HSE06": 8.32, "DD-PBE0": 8.36, "r²SCAN": 7.99, "PBEsol": 8.19}, "η_in_HSE06": 0.92}, {"nucleus": "¹⁷O", "count": 1, "place_Å": "0.03 0.00 -1.60", "from_the_nearest_atom_with_the_most_spin_Å": 2.15, "neighbours": "2 Al at 1.79 to 1.94 Å and 2 Hf at 2.15 to 2.16 Å", "spin_on_each_atom": {"HSE06": 0.066, "DD-PBE0": 0.066, "r²SCAN": 0.066, "PBEsol": 0.068}, "spin_in_its_sphere_in_HSE06": {"p": 0.001}, "isotropic_a_MHz": {"HSE06": 2.39, "DD-PBE0": 2.29, "r²SCAN": -3.64, "PBEsol": 3.0}, "core's_part_of_a_in_HSE06_MHz": 0.51, "axial_b_MHz": {"HSE06": -4.35, "DD-PBE0": -4.5, "r²SCAN": -4.45, "PBEsol": -3.98}, "principal_values_in_HSE06_MHz": [8.28, -6.32, 5.2], "axis_of_b_in_HSE06": "0.16 0.00 0.99", "quadrupole_coupling_eQVzz/h_MHz": {"HSE06": -1.74, "DD-PBE0": -1.75, "r²SCAN": -1.69, "PBEsol": -1.65}, "η_in_HSE06": 0.27}], "agreement_between_methods": {"about": "Each is against HSE06. The overlap is 1 − Σ|s − s′|/Σ(|s| + |s′|) over all atoms, and is 1 where their spins are the same. The counts and the mean are over the shells above that have a principal value of 5 MHz or more in HSE06, and the mean is of the changes' sizes, in the principal value whose axis lies nearest to that of HSE06's largest.", "DD-PBE0": {"overlap_of_the_atoms'_spins": 1.0, "shells_with_the_same_sign_of_a": "8 of 8", "same_strongest_shell": true, "mean_change_in_the_largest_principal_value_percent": 4}, "r²SCAN": {"overlap_of_the_atoms'_spins": 1.0, "shells_with_the_same_sign_of_a": "6 of 8", "same_strongest_shell": true, "mean_change_in_the_largest_principal_value_percent": 20}, "PBEsol": {"overlap_of_the_atoms'_spins": 0.98, "shells_with_the_same_sign_of_a": "8 of 8", "same_strongest_shell": true, "mean_change_in_the_largest_principal_value_percent": 17}}, "host_crystal": {"space_group": "C2/m", "primitive_cell_Å": ["0.0000 2.9100 0.0000", "-1.3533 0.0000 5.4554", "5.9045 -1.4550 -0.0128"], "supercell_matrix": [[4, -1, 0], [1, -1, -2], [3, 2, 1]], "nearest_image_Å": 12.9}, "run_times": ["a rough start in PBEsol or PBEsol+U, an HSE06 relaxation, and the couplings in HSE06 and then in the three other methods, in VASP (190 atoms): 10,206 s on 16 vCPUs (Intel Xeon)."]}